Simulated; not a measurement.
{"material": "amorphous SiO₂/largely crystalline HfO₂ with an oxide layer of 50% Ce and 50% Gd, at 10.9×10¹⁴ cations/cm²", "family": "thinner and thicker dipole layers between amorphous silica and largely crystalline hafnia", "design": {"dopant": "Ce", "codopant": "Gd", "share": 50, "cations": 12}, "added_cations_1e14_per_cm2": {"Ce": 5.44, "Gd": 5.44}, "method": "Learned potentials made this structure. NEP89 quenched the two films, and PET-MAD relaxed them, and then, with every mass set to 25 u, melted the middle of the stack at 5000 K, held it at 3200 K for 4.5 ps, cooled it to 1400 K in 9 ps and then to 100 K, and relaxed it. r²SCAN in VASP at 420 eV (PAW, Γ point, dipole correction) then relaxed it for up to 12 steps, towards 0.12 eV/Å. Atoms tagged 0 stayed where the potentials put them, and those tagged 2 moved as one body. A threshold shift is the vacuum step of a blank, which is the same stack with a layer of HfO₂, less this stack's. The learned potential is poor for open 4f shells, so it melted Y in place of Gd, and only the DFT relaxation tells the two apart. There Gd is trivalent, with its 4f electrons held in the core, so their levels are left out of the gap. Our DFT code has no PAW file of Eu, Gd or Yb with 4f in the core, so VASP calculated these cells. The undoped ones are our DFT code's. The blank's layer has as many cations as this one. What HSE06 adds to the blank is taken from a blank with eight. No cell was tested for whether bonds still join the silica to the hafnia.", "check_against_measurements": "At this dose the method failed its check. With La, Al and Y, mean shifts from the blank were 0.37 V off, where predicting no shift gives 0.29, though the three came out in the measured order. From the stack with no layer, which wasn't the check's zero, they were 0.20 V off. The measured values were interpolated or scaled from other doses, and the other elements and quantities are unchecked at this one. No measured shift was compared for Ce. Measured with Gd alone, in other stacks: about −0.35 V from a cap of unknown dose, though +0.11 V without the gate's silicon overlayer (Caraveo-Frescas et al., Applied Physics Letters, 2012).", "limits": "There is no silicon channel, gate metal or fixed charge, and the layer was put at the interface by hand. The potentials have no explicit long-range electrostatics. PET-MAD's energies favour large dipoles more than r²SCAN's do, so it probably exaggerates differences between layers. The slab's free faces can set its gap. The melt's height is fixed by an assumed volume for each oxide, which the added thickness mostly repeats.", "note": "This is one small glass. Its step scatters from glass to glass by 0.6 to 1.2 V, depending on the layer, so only the mean of many is a prediction. A state's shares are of its weight inside VASP's PAW spheres, and another division would give other shares.", "zero_of_the_shifts": "The blank only adds HfO₂ to HfO₂, which should shift nothing, yet its vacuum step lies 0.41 ± 0.05 V from that of the stack with no layer, for an unknown cause. So the zero of these shifts is unsure by about that much, and those from the blank were mostly more negative than the measured ones.", "threshold_shift_of_all_cells_V": {"mean": -0.702, "standard_error": 0.07, "cells": 125, "mean_from_the_stack_with_no_layer": -0.285}, "r2SCAN": {"vacuum_step_hafnia_less_silica_eV": -1.691, "slab_gap_eV": 1.059, "highest_filled_state_shares": {"O": 0.71, "Si": 0.01, "Hf": 0.0, "Ce": 0.26, "Gd": 0.02}, "lowest_empty_state_shares": {"O": 0.01, "Si": 0.0, "Hf": 0.0, "Ce": 0.99, "Gd": 0.0}, "threshold_shift_V": -0.113, "largest_force_left_eV_per_angstrom": 0.272, "dopants": {"Ce": {"effective_coordination_number": 4.76, "oxygen_bond_angstrom": 2.22, "share_of_its_oxygens_on_Si": 0.57, "share_of_its_oxygens_on_Hf": 0.32}, "Gd": {"effective_coordination_number": 5.24, "oxygen_bond_angstrom": 2.287, "share_of_its_oxygens_on_Si": 0.5, "share_of_its_oxygens_on_Hf": 0.39}}, "Si_O_Si_bridges": 38, "oxygens_on_one_Si": 20, "O_O_bonds": 0}, "structure_from_the_learned_potentials": {"cell_angstrom": [10.5, 10.5, 31.0], "elements": "O O Si O O O O Si O O O Si O O O Si O Si Si O O O O O O O Si O Si Si O O O Si O O Si O Si O Si O O O O Si O O Si O Si O O O O Si O O Si O O Si Si O O Si Si O Si Si O O O O Hf O O O O O O O O O Hf Hf O Hf Hf O O Hf O Hf O O O Hf O Hf Hf O O O O O O Hf Hf O O O Hf Hf O O Hf O Hf O O Hf O O O Hf O O O O Hf Hf O Hf O O O Hf O O O O Hf Hf Ce Ce O O Gd O Gd O Ce O O O O O O Gd O Ce O O O Ce O Ce O Gd O O Gd O O O Gd", "tags": "100010011000011001001011001001101010111110011001111100111000010011110011221211122212221211122112112121212221221112121211222212211112221121112121111111111111111111111111111111111", "positions_angstrom": [[6.397, 9.092, 10.034], [10.329, 9.98, 5.566], [3.38, 1.358, 6.269], [6.757, 5.049, 8.463], [0.665, 9.344, 10.074], [6.169, 8.656, 5.765], [4.841, 9.188, 7.948], [3.502, 1.52, 12.101], [1.338, 7.677, 13.15], [3.032, 5.545, 5.34], [8.821, 7.913, 5.642], [7.364, 7.682, 6.309], [7.902, 3.769, 6.494], [8.207, 7.252, 10.328], [3.41, 2.0, 10.57], [0.332, 0.782, 6.384], [10.494, 8.426, 7.674], [4.303, 2.037, 9.218], [10.331, 9.633, 8.763], [9.469, 2.91, 8.49], [9.807, 3.893, 11.163], [4.723, 3.605, 9.09], [2.556, 0.269, 12.474], [5.543, 0.97, 9.348], [10.488, 4.592, 6.786], [1.016, 7.548, 5.375], [0.584, 4.854, 10.948], [3.54, 8.05, 6.003], [9.413, 3.357, 6.929], [5.428, 1.49, 14.287], [9.073, 7.541, 13.337], [0.295, 0.471, 7.987], [1.878, 4.726, 11.921], [10.304, 8.426, 6.044], [2.918, 2.699, 13.085], [1.853, 0.997, 5.948], [8.3, 0.865, 13.725], [6.94, 7.887, 15.117], [2.91, 4.352, 13.142], [10.288, 5.548, 14.2], [10.3, 4.071, 14.897], [9.912, 2.078, 6.062], [6.963, 6.157, 6.005], [5.388, 5.815, 10.462], [1.01, 4.906, 9.376], [3.625, 4.202, 6.107], [1.872, 6.428, 7.506], [9.291, 0.978, 15.019], [7.726, 8.457, 9.373], [3.831, 9.699, 10.32], [4.865, 6.282, 11.936], [8.949, 1.222, 12.322], [3.558, 1.579, 7.876], [3.666, 2.724, 5.417], [1.083, 6.96, 16.577], [5.1, 9.842, 9.415], [4.906, 2.75, 15.168], [4.324, 0.111, 5.802], [2.386, 6.914, 6.022], [5.187, 4.408, 6.474], [7.48, 7.823, 7.908], [8.353, 8.429, 14.52], [4.714, 9.126, 6.346], [2.556, 3.998, 7.33], [7.787, 9.784, 13.724], [0.064, 6.795, 13.182], [5.92, 4.486, 9.698], [2.769, 4.811, 14.677], [6.7, 4.818, 6.851], [1.29, 4.928, 7.742], [10.389, 6.233, 11.6], [8.74, 9.752, 9.196], [6.397, 5.831, 25.595], [1.147, 8.585, 23.835], [2.979, 3.941, 19.636], [1.139, 5.857, 23.643], [1.524, 7.596, 20.536], [6.812, 3.443, 17.567], [9.744, 0.125, 17.613], [4.651, 8.587, 23.823], [4.65, 0.612, 23.638], [6.397, 0.581, 25.591], [6.565, 9.989, 21.973], [2.895, 5.832, 25.589], [9.9, 9.705, 24.132], [8.145, 1.868, 25.228], [2.898, 5.098, 21.681], [8.146, 7.117, 25.225], [1.354, 0.879, 21.509], [1.825, 1.474, 15.998], [3.967, 7.855, 15.064], [4.647, 1.87, 25.222], [4.646, 3.336, 23.832], [8.825, 1.718, 16.944], [6.561, 7.207, 21.599], [9.897, 8.27, 25.66], [4.846, 10.133, 19.57], [8.25, 0.524, 21.498], [6.395, 8.272, 25.647], [4.841, 5.933, 21.521], [4.647, 7.122, 25.216], [0.763, 4.683, 19.876], [6.395, 3.022, 25.656], [6.41, 4.693, 22.052], [1.143, 3.333, 23.832], [9.894, 5.828, 25.595], [8.153, 8.582, 23.834], [10.242, 8.709, 20.252], [9.892, 4.452, 24.125], [9.894, 3.02, 25.652], [7.508, 4.726, 13.526], [9.768, 4.6, 21.982], [8.063, 5.911, 21.62], [2.893, 4.453, 24.125], [9.946, 9.877, 21.978], [2.9, 8.271, 25.646], [3.025, 9.095, 19.929], [9.9, 0.579, 25.604], [9.314, 3.312, 20.184], [2.743, 9.937, 21.896], [2.894, 3.021, 25.652], [2.9, 9.704, 24.121], [8.152, 0.606, 23.647], [4.648, 5.857, 23.639], [9.686, 7.114, 21.384], [1.145, 1.868, 25.224], [2.901, 0.58, 25.589], [8.108, 4.991, 19.817], [5.33, 5.592, 16.764], [2.771, 8.551, 18.001], [6.638, 5.524, 18.307], [6.397, 4.453, 24.126], [8.143, 3.328, 23.832], [1.144, 7.119, 25.224], [9.981, 1.818, 21.334], [2.344, 2.387, 20.781], [8.144, 5.856, 23.643], [0.945, 5.907, 21.471], [4.865, 4.904, 19.778], [9.289, 8.64, 15.793], [1.142, 0.61, 23.643], [1.168, 10.161, 19.825], [6.403, 9.705, 24.121], [6.142, 8.797, 20.371], [6.779, 4.312, 15.405], [1.032, 1.003, 14.135], [7.178, 0.65, 17.424], [8.88, 3.548, 15.572], [2.195, 8.836, 11.44], [3.849, 2.656, 18.381], [5.85, 1.771, 18.726], [7.036, 1.811, 14.199], [3.248, 6.707, 16.63], [3.89, 7.525, 12.067], [5.112, 0.05, 14.917], [1.143, 9.676, 14.823], [6.22, 6.875, 12.639], [9.899, 7.936, 18.452], [8.208, 5.805, 17.118], [0.825, 9.262, 16.872], [0.687, 4.177, 16.262], [10.396, 5.614, 17.688], [2.54, 4.986, 17.921], [5.013, 1.328, 12.686], [0.381, 3.043, 13.845], [5.306, 8.7, 13.825], [4.329, 7.708, 20.632], [8.004, 5.72, 11.758], [6.992, 3.736, 10.658], [8.064, 8.99, 17.584], [6.642, 7.569, 18.766], [8.182, 9.561, 19.98], [2.916, 3.241, 16.328], [9.663, 2.978, 18.317], [7.594, 2.047, 20.301], [4.364, 4.901, 12.634], [8.659, 2.287, 10.357]]}, "structure_after_r2SCAN": {"cell_angstrom": [10.5, 10.5, 31.0], "elements": "O O Si O O O O Si O O O Si O O O Si O Si Si O O O O O O O Si O Si Si O O O Si O O Si O Si O Si O O O O Si O O Si O Si O O O O Si O O Si O O Si Si O O Si Si O Si Si O O O O Hf O O O O O O O O O Hf Hf O Hf Hf O O Hf O Hf O O O Hf O Hf Hf O O O O O O Hf Hf O O O Hf Hf O O Hf O Hf O O Hf O O O Hf O O O O Hf Hf O Hf O O O Hf O O O O Hf Hf Ce Ce O O Gd O Gd O Ce O O O O O O Gd O Ce O O O Ce O Ce O Gd O O Gd O O O Gd", "tags": "100010011000011001001011001001101010111110011001111100111000010011110011221211122212221211122112112121212221221112121211222212211112221121112121111111111111111111111111111111111", "positions_angstrom": [[6.399, 9.092, 10.036], [10.329, 9.98, 5.566], [3.38, 1.358, 6.269], [6.757, 5.049, 8.463], [0.635, 9.364, 10.102], [6.169, 8.656, 5.765], [4.841, 9.188, 7.948], [3.529, 1.528, 12.052], [1.462, 7.4, 13.15], [3.032, 5.545, 5.34], [8.821, 7.913, 5.642], [7.364, 7.682, 6.309], [7.902, 3.769, 6.494], [8.244, 7.277, 10.323], [3.385, 2.025, 10.536], [0.332, 0.782, 6.384], [10.494, 8.426, 7.674], [4.305, 2.037, 9.204], [10.331, 9.633, 8.763], [9.469, 2.91, 8.49], [9.789, 3.831, 11.112], [4.723, 3.605, 9.09], [2.61, 0.27, 12.417], [5.542, 0.964, 9.351], [10.488, 4.592, 6.786], [1.016, 7.548, 5.375], [0.568, 4.79, 10.915], [3.54, 8.05, 6.003], [9.413, 3.357, 6.929], [5.458, 1.504, 14.201], [9.121, 7.588, 13.198], [0.295, 0.471, 7.987], [1.892, 4.656, 11.835], [10.304, 8.426, 6.044], [2.93, 2.686, 13.065], [1.853, 0.997, 5.948], [8.325, 0.877, 13.651], [7.008, 8.002, 15.056], [2.898, 4.346, 13.084], [10.117, 5.584, 14.232], [10.232, 4.083, 14.851], [9.912, 2.078, 6.062], [6.963, 6.157, 6.005], [5.471, 5.797, 10.476], [0.994, 4.884, 9.356], [3.625, 4.202, 6.107], [1.872, 6.428, 7.506], [9.301, 0.974, 14.942], [7.731, 8.462, 9.366], [3.827, 9.701, 10.333], [4.914, 6.268, 11.933], [9.124, 1.214, 12.311], [3.558, 1.579, 7.876], [3.666, 2.724, 5.417], [1.114, 7.074, 16.346], [5.091, 9.833, 9.417], [4.912, 2.752, 15.075], [4.324, 0.111, 5.802], [2.386, 6.914, 6.022], [5.187, 4.408, 6.474], [7.48, 7.823, 7.908], [8.413, 8.473, 14.378], [4.714, 9.126, 6.346], [2.556, 3.998, 7.33], [7.813, 9.81, 13.566], [0.059, 6.738, 13.16], [5.935, 4.458, 9.687], [2.763, 4.828, 14.612], [6.7, 4.818, 6.851], [1.29, 4.928, 7.742], [10.374, 6.151, 11.59], [8.731, 9.773, 9.179], [6.414, 6.044, 25.326], [1.164, 8.798, 23.566], [2.962, 4.114, 19.434], [1.155, 6.071, 23.374], [1.526, 7.776, 20.272], [6.71, 3.636, 17.449], [9.802, 0.123, 17.506], [4.667, 8.8, 23.554], [4.666, 0.825, 23.369], [6.414, 0.794, 25.322], [6.568, 10.172, 21.726], [2.911, 6.046, 25.32], [9.916, 9.918, 23.863], [8.162, 2.081, 24.959], [2.903, 5.289, 21.424], [8.162, 7.33, 24.956], [1.339, 1.029, 21.255], [1.667, 1.274, 15.86], [3.956, 7.994, 14.894], [4.664, 2.083, 24.953], [4.662, 3.549, 23.564], [8.94, 1.735, 16.856], [6.56, 7.388, 21.388], [9.913, 8.483, 25.391], [4.854, 10.264, 19.334], [8.264, 0.673, 21.254], [6.411, 8.486, 25.378], [4.853, 6.114, 21.28], [4.663, 7.335, 24.948], [0.764, 4.888, 19.644], [6.411, 3.236, 25.387], [6.433, 4.896, 21.792], [1.159, 3.546, 23.563], [9.91, 6.041, 25.326], [8.169, 8.795, 23.566], [10.255, 8.894, 19.971], [9.909, 4.665, 23.856], [9.91, 3.234, 25.384], [7.544, 4.623, 13.397], [9.772, 4.804, 21.738], [8.082, 6.13, 21.366], [2.91, 4.666, 23.856], [9.976, 10.053, 21.71], [2.917, 8.485, 25.377], [3.028, 9.244, 19.674], [9.917, 0.793, 25.335], [9.284, 3.472, 20.02], [2.756, 10.125, 21.643], [2.911, 3.235, 25.383], [2.916, 9.918, 23.852], [8.169, 0.82, 23.378], [4.664, 6.07, 23.371], [9.707, 7.314, 21.14], [1.162, 2.082, 24.955], [2.918, 0.794, 25.32], [8.117, 5.167, 19.592], [5.365, 5.758, 16.541], [2.806, 8.653, 17.779], [6.614, 5.663, 18.14], [6.413, 4.667, 23.858], [8.16, 3.542, 23.563], [1.16, 7.332, 24.955], [9.973, 1.985, 21.133], [2.292, 2.57, 20.563], [8.161, 6.07, 23.374], [0.947, 6.115, 21.226], [4.864, 5.094, 19.527], [9.384, 8.703, 15.615], [1.159, 0.823, 23.374], [1.199, 10.326, 19.578], [6.42, 9.918, 23.852], [6.144, 8.948, 20.164], [6.736, 4.34, 15.305], [0.922, 1.07, 13.797], [7.236, 0.804, 17.251], [8.835, 3.502, 15.496], [2.172, 8.793, 11.481], [3.786, 2.761, 18.213], [5.818, 1.864, 18.576], [7.057, 1.824, 14.053], [3.248, 6.728, 16.412], [3.986, 7.547, 12.015], [5.143, 0.073, 14.844], [0.956, 9.687, 14.292], [6.258, 6.802, 12.695], [9.863, 7.96, 18.271], [8.185, 5.897, 16.917], [0.958, 9.497, 16.497], [0.646, 4.172, 16.192], [10.366, 5.827, 17.481], [2.536, 5.07, 17.706], [5.046, 1.344, 12.598], [0.414, 3.173, 13.754], [5.374, 8.753, 13.689], [4.333, 7.872, 20.412], [8.018, 5.67, 11.683], [7.001, 3.671, 10.614], [8.038, 9.053, 17.345], [6.627, 7.689, 18.587], [8.177, 9.706, 19.753], [2.785, 3.127, 16.19], [9.676, 3.034, 18.207], [7.591, 2.219, 20.119], [4.358, 4.892, 12.586], [8.645, 2.178, 10.286]]}, "run_times": ["melt and quench of 2 cells with the learned potential PET-MAD, 64 runs (177 atoms): 2,506 to 5,642 s each on 4 vCPUs (AMD EPYC, Intel Xeon).", "r²SCAN relaxation in VASP, 128 runs (177 atoms): 2,319 to 20,330 s each on 16 vCPUs (AMD EPYC, Intel Xeon).", "HSE06 single point in VASP, 4 runs (177 atoms): 1,984 to 5,320 s each on 16 vCPUs (AMD EPYC)."]}